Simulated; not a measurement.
{"formula": "FeBO3", "space_group": "R-3c", "property": "the optical frequencies, with the atoms that move in each", "method": {"name": "lattice dynamics at Γ, starting from the crystal as relaxed in PBE0", "program": "our DFT code", "run_in": "PBE0", "as_run": ["Our DFT code calculated the vibrations at Γ by perturbation theory in PBE0, for the relaxed crystal, in its magnetic order. The force constants come from a coarser k-mesh than usual, on which soft polar vibrations come out too soft."], "in_general": "The harmonic frequencies at the zone centre of the primitive cell are calculated in the ground state's own method and magnetic order, for a metal or an insulator. They leave out the longitudinal shift, anharmonicity and the rest of the zone, so they can't show that a crystal is stable. Against 15 or more crystals' measurements, r²SCAN's and HSE06's highest frequency was typically 2 or 3% off, more if soft. Our DFT code gives the force constants, or VASP the forces on displaced atoms, from which our own scripts take them. The scripts impose the crystal's symmetry and the acoustic sum rule, and find the modes."}, "notes": ["Our DFT code calculated the vibrations at Γ by perturbation theory in PBE0, for the relaxed crystal, in its magnetic order. The force constants come from a coarser k-mesh than usual, on which soft polar vibrations come out too soft."], "values": {"lowest_optical_vibration_at_Γ_in_cm⁻¹": 220, "highest_vibration_at_Γ_without_the_longitudinal_shift_in_cm⁻¹": 1248}, "structure": {"cell": {"a": 4.618, "c": 14.525}, "sites": [["Fe", "6b", 0, 0, 0], ["B", "6a", 0, 0, 0.25], ["O", "18e", 0.2975, 0, 0.25]], "relaxed_in": "PBE0", "starting_structure": "a measured one from the Crystallography Open Database"}, "notes_on_the_results": {"notes": ["Optical vibrations at Γ in cm⁻¹, each with the element that has the largest share of its kinetic energy: 220 (×2, 76% Fe), 227 (47% Fe), 269 (×2, 58% O), 271 (×2, 86% O), 329 (100% Fe), 334 (×2, 63% O), 365 (79% O), 386 (×2, 98% O), 394 (89% O), 506 (76% O), 641 (×2, 92% O), 656 (×2, 91% O), 698 (77% B), 747 (55% B), 942 (100% O), 947 (100% O), 1229 (×2, 75% B), 1248 (×2, 76% B). In a polar crystal these are the transverse frequencies.", "Each element's frequency in cm⁻¹, if one of its atoms moved in every primitive cell, all in step, with the other atoms held, as a root mean square over sites and directions: Fe 246, B 965 and O 592. The root mean square of all the frequencies at Γ, with the three acoustic ones as zero, is 639 cm⁻¹."]}, "run_times": {"this_calculation": ["Our DFT code, PBE0 DFPT Γ-point phonons with their ground state (10 atoms, 4×4×4 k-mesh, spin-polarised): 14 min on 16 vCPUs (AMD EPYC)."]}}